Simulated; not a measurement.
{"formula": "CsMgMnBr5", "space_group": "C2/c", "property": "electric field gradients and quadrupole couplings", "method": {"name": "r²SCAN+U+rVV10 (U = 1.7 eV on Mn)", "program": "dft", "known_error": "In our tests on 74 crystals, none a known magnet or with a U, 83 quadrupole couplings lay typically 10% from the measured ones, but small ones can be far off, and in four salts with nearly degenerate d orbitals Fe's Mössbauer splittings were mostly 1.6 to 3 times too large."}, "notes": ["The gradients are for atoms at rest. Vzz is the tensor's principal value of largest size. A coupling is the size of eQVzz/h, for the isotope's tabulated quadrupole moment Q (Stone, IAEA, INDC(NDS)-0833, 2021). A site's number counts its element's sites in the structure's order.", "The gradients are those of the magnetic state, whose order, uneven filling of the orbitals or slight distortion can give a site a gradient or an asymmetry that the structure's symmetry forbids. Where it makes a site's atoms differ, the largest is given. An NQR line leaves out the hyperfine field of that order, which would split it.", "The remaining notes are on the crystal's structure and ground state.", "In our tests on five chlorides and bromides, the gap in r²SCAN with a U was up to 1.5 eV too narrow.", "r²SCAN+U+rVV10 can choose the wrong magnetic order, or give one to a crystal that really has none."], "caution": "Some of these results are doubtful; see the notes after them.", "structure": {"cell": {"a": 9.287, "b": 12.507, "c": 9.712, "beta": 110.25}, "sites": [["Cs", "4e", 0, 0.3487, 0.25], ["Mg", "4a", 0, 0, 0], ["Mn", "4e", 0, 0.6893, 0.25], ["Br", "4e", 0, 0.0656, 0.25], ["Br", "8f", 0.1084, 0.1958, 0.5976], ["Br", "8f", 0.1974, 0.4208, 0.9453]], "relaxed_in": "r²SCAN+U+rVV10 (U = 1.7 eV on Mn)", "starting_structure": "a calculated one from the Alexandria database"}, "values": {"sites": {"Cs": {"Vzz_1e21_V_per_m2": 6.0, "asymmetry": 0.42, "isotope": "133Cs", "quadrupole_coupling_size_MHz": 0.497, "highest_NQR_line_MHz": 0.105}, "Mg": {"Vzz_1e21_V_per_m2": -1.4, "asymmetry": 0.88, "isotope": "25Mg", "quadrupole_coupling_size_MHz": 6.75, "highest_NQR_line_MHz": 1.82}, "Mn": {"Vzz_1e21_V_per_m2": -1.39, "asymmetry": 0.74, "isotope": "55Mn", "quadrupole_coupling_size_MHz": 11.1, "highest_NQR_line_MHz": 3.06}, "Br1": {"Vzz_1e21_V_per_m2": 19.2, "asymmetry": 0.29, "Vzz_axis": "along c", "isotope": "79Br", "quadrupole_coupling_size_MHz": 143, "highest_NQR_line_MHz": 72.6}, "Br2": {"Vzz_1e21_V_per_m2": 17.4, "asymmetry": 0.47, "Vzz_axis": "at 22° to its shortest bond (to Mn)", "isotope": "79Br", "quadrupole_coupling_size_MHz": 130, "highest_NQR_line_MHz": 67.1}, "Br3": {"Vzz_1e21_V_per_m2": 18.8, "asymmetry": 0.31, "Vzz_axis": "at 13° to its shortest bond (to Mn)", "isotope": "79Br", "quadrupole_coupling_size_MHz": 140, "highest_NQR_line_MHz": 71.2}}}, "ground_state": {"method": "r²SCAN+U+rVV10", "program": "dft", "energy_above_hull_meV_per_atom": 84, "magnetic_order": "antiferromagnetic"}, "notes_on_the_results": {"notes": ["By Löwdin's projections, Br1's p orbital along the axis of Vzz holds 1.83 electrons, and the two across it 1.93 each on average; Br2's p orbital along the axis of Vzz holds 1.80 electrons, and the two across it 1.89 each on average; Br3's p orbital along the axis of Vzz holds 1.80 electrons, and the two across it 1.90 each on average. These counts move charge from anions to cations, so they compare only between sites with like neighbours, and to about 0.03 electron. In our tests an imbalance of under 0.2 electron followed the gradient poorly.", "Where the asymmetry is near 1, Vzz's sign and axis say little."]}, "run_times": {"this_property": ["r²SCAN+U+rVV10 single point with electric field gradients (32 atoms, 48 k-points, spin-polarised): 63 s on 16 vCPUs (Intel Xeon).", "r²SCAN+U+rVV10 single point (32 atoms, 48 k-points, spin-polarised): 74 s on 16 vCPUs (Intel Xeon).", "Together these used 37 vCPU-minutes."]}}